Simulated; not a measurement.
{"material": "amorphous Sn₀.₆Ta₀.₄O₂.₂ on 4H-SiC", "family": "amorphous insulators on GaN and silicon carbide", "design": {"channel": "4H-SiC", "host": "Sn", "guest": "Ta", "share": 0.4, "nitrogen": 0}, "what": "one cell of amorphous Sn₀.₆Ta₀.₄O₂.₂", "formula": "Sn21Ta14O77", "method": "Quenched from the melt with the learned potential PET-MAD, which also gave the vibrations, and relaxed with its cell in r²SCAN (our DFT code). The gap with vibrations is from one snapshot, so its difference from the gap at rest is noisy. A gap is at Γ. It passes over one filled level for every 20 anions, and up to as many empty ones that are spread over fewer than ten atoms. The optical permittivity is from r²SCAN in VASP.", "check_against_measurements": {"summary": "Barriers for holes were compared with 18 photoemission values from three groups, mostly of simple oxides on GaN. A change of insulator within one group's values was 0.63 eV off, against 1.03 eV for predicting no change, but among the metal oxides alone it was hardly better than predicting no change. Barriers for electrons failed the same check (1.6 eV off, no better than no change), and oxynitrides, the interface's own dipole and the other properties are unchecked.", "properties": {"barrier for holes": {"bar": "missed, with an error in a change of 0.63 eV, where 0.5 was allowed and predicting no change gives 1.03", "least_change_taken_as_resolved": "0.65 eV"}}, "failed": {"barrier for electrons": "an error in a change of 1.63 eV, against a bar of 0.50 and 1.60 for predicting no change"}}, "known_limit": "Against 12 measured cases on GaN and SiC, ten of this method's conduction edges were within about 0.8 eV, as often high as low. MgO's was about 3 eV too low, and that of an oxide of Al and Ti 1.5 eV too high. So a change in the barrier for electrons between insulators was no better than predicting none.", "caveats": ["By our own rule, a cell is partly crystallised if its cations' strongest Bragg peak is over half a perfect crystal's. Glassy ones have 0.15 to 0.4 of it, and some lie between.", "The hybrid's gaps of these glasses can miss those of real films by about 2 eV either way. Silica's is 9.9 eV against a measured 8.9 (Afanas'ev and Stesmans, 2000), and MgO's barriers on GaN are 2.3 eV for holes and 0.1 for electrons, against a measured 1.2 and 2.8 (Supardan and colleagues, 2019)."], "quench_ps": 14.4, "partly_crystallised": false, "density_g_cm3": 6.497, "optical_permittivity_zz": 3.695, "gap_ev": {"r2scan": 2.667, "hse06": 3.769, "dielectric_dependent_pbe0": 4.721, "dielectric_dependent_pbe0_with_vibrations": 4.498}, "cations": {"Sn": {"anions_around": 5.429, "median_bond_angstrom": 2.045}, "Ta": {"anions_around": 5.643, "median_bond_angstrom": 1.933}}, "largest_force_left_ev_angstrom": 0.057, "structure_from_learned_potential": {"lattice_angstrom": [[11.709, 0.0, 0.0], [0.0, 11.709, 0.0], [0.0, 0.0, 11.709]], "sites_fractional": [["O", 0.2858, 0.6558, 0.3225], ["Sn", 0.657, 0.8564, 0.8056], ["O", 0.9396, 0.9827, 0.6424], ["Ta", 0.886, 0.7114, 0.7394], ["O", 0.1377, 0.4747, 0.2862], ["O", 0.5798, 0.2067, 0.4986], ["O", 0.854, 0.4085, 0.4205], ["Ta", 0.6402, 0.5519, 0.8093], ["O", 0.3803, 0.6719, 0.0112], ["O", 0.0752, 0.8727, 0.0442], ["Sn", 0.9073, 0.4485, 0.9035], ["O", 0.706, 0.6149, 0.4799], ["O", 0.7201, 0.9412, 0.2082], ["O", 0.4736, 0.2067, 0.9668], ["O", 0.3809, 0.6809, 0.7534], ["O", 0.2337, 0.2729, 0.7688], ["O", 0.8348, 0.8358, 0.845], ["O", 0.7377, 0.1383, 0.3516], ["O", 0.8756, 0.2897, 0.8387], ["Ta", 0.6836, 0.7715, 0.4991], ["O", 0.4663, 0.0287, 0.5303], ["O", 0.3487, 0.506, 0.1682], ["O", 0.8356, 0.1792, 0.5439], ["Ta", 0.403, 0.5449, 0.6737], ["O", 0.0336, 0.0013, 0.8646], ["Ta", 0.079, 0.2121, 0.1572], ["O", 0.3012, 0.1788, 0.5255], ["O", 0.5096, 0.0044, 0.0593], ["O", 0.3097, 0.3828, 0.9921], ["O", 0.4686, 0.1525, 0.7349], ["O", 0.5112, 0.0582, 0.277], ["Sn", 0.264, 0.7425, 0.164], ["Ta", 0.4451, 0.2204, 0.5965], ["Sn", 0.8218, 0.508, 0.5557], ["O", 0.582, 0.8624, 0.3712], ["O", 0.5657, 0.541, 0.6628], ["Sn", 0.044, 0.5443, 0.1619], ["Ta", 0.0931, 0.9681, 0.3155], ["O", 0.9662, 0.6518, 0.2764], ["Sn", 0.8856, 0.2795, 0.6735], ["Sn", 0.4226, 0.7248, 0.4036], ["O", 0.7371, 0.3627, 0.61], ["O", 0.1625, 0.1599, 0.0118], ["O", 0.242, 0.0147, 0.3687], ["O", 0.7301, 0.794, 0.6614], ["O", 0.8996, 0.6724, 0.5577], ["Sn", 0.2266, 0.5272, 0.4266], ["O", 0.0175, 0.873, 0.4455], ["O", 0.533, 0.7495, 0.5382], ["Ta", 0.6168, 0.5123, 0.2466], ["Sn", 0.1821, 0.9801, 0.9689], ["O", 0.053, 0.0952, 0.4437], ["O", 0.7509, 0.5959, 0.2212], ["O", 0.6211, 0.7605, 0.1426], ["Sn", 0.2963, 0.2351, 0.9205], ["Sn", 0.495, 0.0538, 0.8817], ["O", 0.3223, 0.8312, 0.4933], ["Sn", 0.3483, 0.7831, 0.8844], ["Ta", 0.8026, 0.0859, 0.189], ["O", 0.1551, 0.6409, 0.086], ["Sn", 0.5121, 0.1638, 0.1335], ["O", 0.8079, 0.7802, 0.3681], ["O", 0.9235, 0.2115, 0.1817], ["O", 0.3992, 0.8186, 0.2466], ["O", 0.3606, 0.5896, 0.5236], ["O", 0.8609, 0.0331, 0.0504], ["O", 0.3769, 0.25, 0.1839], ["O", 0.1619, 0.3993, 0.5307], ["O", 0.1423, 0.8298, 0.2611], ["O", 0.6334, 0.3761, 0.3261], ["Ta", 0.3107, 0.9845, 0.5094], ["Sn", 0.5403, 0.9007, 0.1963], ["O", 0.6362, 0.6997, 0.8674], ["O", 0.1327, 0.3577, 0.116], ["O", 0.4869, 0.497, 0.8535], ["O", 0.7348, 0.4674, 0.9027], ["O", 0.1551, 0.2444, 0.3002], ["Sn", 0.9287, 0.9007, 0.975], ["O", 0.3248, 0.3949, 0.3688], ["Sn", 0.1418, 0.2361, 0.4787], ["Sn", 0.4206, 0.507, 0.0112], ["O", 0.2079, 0.9953, 0.6282], ["Sn", 0.6055, 0.0391, 0.4224], ["O", 0.3181, 0.0653, 0.8927], ["Sn", 0.7307, 0.2901, 0.4434], ["O", 0.0307, 0.7677, 0.7099], ["O", 0.2115, 0.8684, 0.8287], ["O", 0.5637, 0.4763, 0.1012], ["O", 0.93, 0.6176, 0.8558], ["Ta", 0.7687, 0.7589, 0.2061], ["O", 0.733, 0.9542, 0.5038], ["O", 0.0704, 0.4212, 0.8545], ["Ta", 0.1324, 0.387, 0.7138], ["O", 0.3012, 0.8686, 0.0378], ["O", 0.4811, 0.8838, 0.8347], ["O", 0.9571, 0.4413, 0.6572], ["O", 0.925, 0.4767, 0.0695], ["O", 0.4263, 0.3703, 0.629], ["O", 0.68, 0.1748, 0.1332], ["O", 0.1064, 0.6393, 0.4749], ["Sn", 0.8941, 0.0256, 0.4865], ["O", 0.0565, 0.243, 0.6363], ["O", 0.2493, 0.4972, 0.7145], ["Sn", 0.0813, 0.9296, 0.7163], ["O", 0.1071, 0.0504, 0.18], ["O", 0.776, 0.5809, 0.7086], ["O", 0.5233, 0.6093, 0.324], ["Ta", 0.9829, 0.7172, 0.4221], ["O", 0.6586, 0.0183, 0.8424], ["O", 0.8638, 0.7831, 0.086], ["Ta", 0.2774, 0.3754, 0.218], ["O", 0.9176, 0.0056, 0.3055]]}, "structure_after_r2scan": {"lattice_angstrom": [[11.728, 0.219, -0.101], [0.219, 11.838, 0.029], [-0.101, 0.029, 11.525]], "sites_fractional": [["O", 0.2833, 0.6515, 0.3205], ["Sn", 0.6548, 0.8529, 0.8077], ["O", 0.94, 0.9818, 0.64], ["Ta", 0.8872, 0.711, 0.7395], ["O", 0.1366, 0.4749, 0.2844], ["O", 0.5789, 0.2081, 0.5001], ["O", 0.8561, 0.4014, 0.425], ["Ta", 0.6423, 0.5523, 0.8071], ["O", 0.3781, 0.6677, 0.0144], ["O", 0.0785, 0.8752, 0.0435], ["Sn", 0.9123, 0.448, 0.9033], ["O", 0.7093, 0.6172, 0.4675], ["O", 0.7212, 0.9451, 0.2037], ["O", 0.4699, 0.2035, 0.9645], ["O", 0.3768, 0.6784, 0.7536], ["O", 0.2383, 0.2713, 0.7653], ["O", 0.8337, 0.834, 0.8451], ["O", 0.7409, 0.1385, 0.3559], ["O", 0.8848, 0.2888, 0.8455], ["Ta", 0.6844, 0.7735, 0.4948], ["O", 0.4683, 0.0287, 0.5292], ["O", 0.3516, 0.4949, 0.1693], ["O", 0.8323, 0.1806, 0.5528], ["Ta", 0.4028, 0.5398, 0.6795], ["O", 0.0316, 0.0016, 0.8608], ["Ta", 0.0751, 0.2132, 0.1579], ["O", 0.2986, 0.178, 0.5256], ["O", 0.5044, 0.0034, 0.0609], ["O", 0.3109, 0.3853, 0.9821], ["O", 0.468, 0.1462, 0.733], ["O", 0.51, 0.0599, 0.2791], ["Sn", 0.2648, 0.7432, 0.1627], ["Ta", 0.4423, 0.2199, 0.5959], ["Sn", 0.8207, 0.5093, 0.5542], ["O", 0.5934, 0.8699, 0.3711], ["O", 0.5646, 0.5403, 0.659], ["Sn", 0.0451, 0.5526, 0.1592], ["Ta", 0.0928, 0.9681, 0.3168], ["O", 0.968, 0.6596, 0.274], ["Sn", 0.8876, 0.282, 0.6778], ["Sn", 0.4156, 0.716, 0.4073], ["O", 0.7369, 0.3687, 0.614], ["O", 0.1588, 0.1599, 0.0102], ["O", 0.2405, 0.0146, 0.371], ["O", 0.7266, 0.7951, 0.66], ["O", 0.8996, 0.6716, 0.5587], ["Sn", 0.2258, 0.5228, 0.4278], ["O", 0.023, 0.8713, 0.4472], ["O", 0.5348, 0.7468, 0.5307], ["Ta", 0.6239, 0.5181, 0.2469], ["Sn", 0.1812, 0.982, 0.9681], ["O", 0.0469, 0.0979, 0.4421], ["O", 0.7537, 0.6028, 0.2177], ["O", 0.6228, 0.7685, 0.1369], ["Sn", 0.2916, 0.234, 0.9247], ["Sn", 0.4897, 0.0494, 0.8819], ["O", 0.3238, 0.8317, 0.4977], ["Sn", 0.3503, 0.7814, 0.8856], ["Ta", 0.8018, 0.0852, 0.1864], ["O", 0.1563, 0.6435, 0.0835], ["Sn", 0.5099, 0.1611, 0.133], ["O", 0.8114, 0.7843, 0.3675], ["O", 0.9201, 0.2113, 0.1806], ["O", 0.4003, 0.8163, 0.2523], ["O", 0.3608, 0.5843, 0.5236], ["O", 0.8602, 0.036, 0.0455], ["O", 0.3687, 0.2416, 0.1795], ["O", 0.1558, 0.3975, 0.5289], ["O", 0.1463, 0.8327, 0.2598], ["O", 0.6361, 0.382, 0.329], ["Ta", 0.3133, 0.9842, 0.5128], ["Sn", 0.5365, 0.9008, 0.2005], ["O", 0.6367, 0.6977, 0.8681], ["O", 0.1352, 0.3533, 0.1128], ["O", 0.4894, 0.4982, 0.853], ["O", 0.7398, 0.4658, 0.9007], ["O", 0.1503, 0.2458, 0.3032], ["Sn", 0.9306, 0.9037, 0.9718], ["O", 0.3231, 0.3885, 0.372], ["Sn", 0.1362, 0.2341, 0.4805], ["Sn", 0.421, 0.5028, 0.0117], ["O", 0.2071, 0.9975, 0.6291], ["Sn", 0.6078, 0.0432, 0.425], ["O", 0.3147, 0.0645, 0.8921], ["Sn", 0.7289, 0.2912, 0.4481], ["O", 0.0292, 0.7683, 0.7129], ["O", 0.2122, 0.868, 0.828], ["O", 0.5691, 0.4809, 0.1002], ["O", 0.9332, 0.6146, 0.8561], ["Ta", 0.7718, 0.7639, 0.2022], ["O", 0.736, 0.9575, 0.5078], ["O", 0.0761, 0.4195, 0.8582], ["Ta", 0.1345, 0.3878, 0.7138], ["O", 0.3038, 0.8687, 0.0393], ["O", 0.4786, 0.8803, 0.8342], ["O", 0.955, 0.4418, 0.6626], ["O", 0.9288, 0.4778, 0.0715], ["O", 0.4264, 0.368, 0.6342], ["O", 0.6753, 0.1773, 0.1344], ["O", 0.1079, 0.638, 0.4772], ["Sn", 0.8901, 0.0312, 0.4846], ["O", 0.0565, 0.2442, 0.6382], ["O", 0.2477, 0.4961, 0.7124], ["Sn", 0.0827, 0.9261, 0.713], ["O", 0.1048, 0.053, 0.1805], ["O", 0.7739, 0.5859, 0.707], ["O", 0.5221, 0.6122, 0.3174], ["Ta", 0.9834, 0.7207, 0.4243], ["O", 0.6538, 0.0114, 0.8478], ["O", 0.867, 0.787, 0.0823], ["Ta", 0.2754, 0.3712, 0.2175], ["O", 0.9167, 0.0035, 0.3034]]}, "run_times": ["r²SCAN and HSE06 on the channel's crystal in our DFT code (8 atoms): 8 s on 16 vCPUs (Intel Xeon).", "melt, quench and vibrations of the glass with PET-MAD, 6 runs (112 atoms): 1,865 to 2,452 s each on 4 vCPUs (AMD EPYC).", "r²SCAN relaxation of the glass in our DFT code, 6 runs (112 atoms): 153 to 952 s each on 16 vCPUs (AMD EPYC, Intel Xeon).", "levels of the glass in our DFT code, once with HSE06 and twice with dielectric-dependent PBE0, 6 runs (112 atoms): 381 to 1,181 s each on 16 vCPUs (AMD EPYC, Intel Xeon).", "melt and quench of the insulator on the channel with PET-MAD, 10 runs (276 atoms): 595 to 3,825 s each on 16 vCPUs (AMD EPYC, Intel Xeon).", "r²SCAN relaxation of the stack in our DFT code, 10 runs (372 atoms): 335 to 848 s each on 16 vCPUs (Intel Xeon)."]}